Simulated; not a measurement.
{"material": "ZrO2 with Y on 12.5% of the cation sites and compensating vacancies on 3.12% of the O sites, with the dopants clustered on neighbouring sites, stress-free", "series": ["ZrO2 with 4 Y on cation sites and 2 anion vacancies, in a cell of 32 formula units, stress-free: the dopants' arrangement changes", "ZrO2 with 4 X on cation sites and 2 anion vacancies, in a cell of 32 formula units, with the dopants clustered on neighbouring sites, stress-free: the element X changes"], "method": "Plane-wave PAW DFT in our DFT code, with static nuclei, in a neutral periodic cell of 32 formula units, Zr28Y4O62. Structures were searched with the learned potential PET-MAD, which also proposed the steps, and relaxed on r²SCAN+rVV10's forces at the k-point (¼, ¼, ¼). Values in r²SCAN, PBEsol and LDA are each relaxed again in that functional, on its own lattice, and HSE06's are single points on the r²SCAN+rVV10 structures. Energies, gaps and charges are taken on four k-points that include Γ, after a search for lower electronic states, which also tries spin in the main method, and in the others if the gap is narrow. A gap is between the last filled and the first empty level there, a defect's included. The smooth cutoff is centred at 570 eV, or 510 eV in HSE06. The cell's edges are free and its angles held. The polar phase's long axis is a, its polar and spacer layers alternate along b, and its polar axis is c. Space groups are those of the pure oxides. The starting state was tested for a plateau by relaxing its atoms further, towards 0.001 eV/Å, and then its cell if they moved, and any fall of over 0.5 meV per formula unit was kept. The reversed states and any minimum on a route weren't tested so. Coordinations are Hoppe's effective ones, with their weighted bond lengths. The dopants' and vacancies' sites aren't searched again in the reversed state, so it can differ in energy. Uniform reversal is a climbing elastic band on which the rows of anions along c are held in step, as is the ions' net shift along a and b. The atoms are otherwise free. A barrier is its top over the starting state. That top wasn't tested for a second unstable direction, so a lower way may lie beside it. The polarisation is half the charge that a reversal moves along c, by Berry phases. Those phases, and the images' and the reversed state's energies, are at (¼, ¼, ¼). The steepest slope is the field along c at which the band's own path would run downhill throughout. Nothing is relaxed in a field, so it only estimates the intrinsic coercive field. Real films switch by nuclei and moving walls, at lower fields. The free path holds no atoms, and its barrier depends on the cell's size. It was searched with PET-MAD, on which its way between the saddles rests. The other methods have only the saddle that is highest in the main one.", "known_errors": ["The checks against measurements give mean differences, for r²SCAN+rVV10 unless another method is named. Our marks were set beforehand. A value's is in brackets, and changes between compositions or stresses have to be within 50% of their size, with 80% going the right way.", "The polarisation by the tetragonal route, against spontaneous ones inferred from Y-doped HfO2 films: 12% off on 3 values (mark 20%). This met our marks.", "That polarisation, against √3 times the remanent one of (111) HfO2 films with Ce, Y or Zr: 2.1 times as large on 5 values (mark 20%); the changes are 46% off; 2 of 2 go the right way. This missed our marks. A remanent value counts only the part of a film that is polar and switches.", "The steepest slope of a uniform reversal's energy against its polarisation, on the route where it's least, against the coercive fields along c of (111) HfO2 films with Ce, Y or Zr: 7.7 times as large on 5 values (mark 50%). This missed our marks. Films switch by nuclei and moving walls.", "Barriers have no measured values. Other dopants weren't checked, nor the effects of vacancies or strain.", "VASP's r²SCAN+rVV10 differs by 4% on 22 barriers (of 74 meV per formula unit on average).", "In undoped crystals, on 24 barriers (of 106 meV per formula unit on average), the differences from the RPA are 5% for r²SCAN+rVV10, 7% for r²SCAN, 5% for PBEsol, 9% for LDA and 12% for HSE06.", "The free path is searched twice, the second time harder, and the lower sound one is kept. ", "Our DFT code warns that the Berry phases' mesh is coarse, but 2×2×4 k-points changed 15 polarisations by 0.3% at most.", "Another quasi-random arrangement of the dopants changed 48 uniform barriers by 11% on average, and 37 meV per formula unit at most."], "doubts": ["Some of these results are doubtful; see the notes after them."], "starting_state": {"r²SCAN+rVV10": {"a_b_c_A": [5.258, 5.108, 5.139], "volume_per_cation_site_A3": 34.51, "by_element": {"Y": {"coordination": 6.6, "bond_A": 2.273, "bader_charge_e": 2.24}, "Zr": {"coordination": 6.5, "bond_A": 2.143, "bader_charge_e": 2.69}, "O": {"coordination": 3.4, "bond_A": 2.155, "bader_charge_e": -1.36}}, "mean_anion_shifts_from_fluorite_A": {"tetragonal_along_a": 0.29, "polar_along_c": 0.207, "antipolar_along_c": 0.192}}, "gap_eV": {"r²SCAN+rVV10": 4.24, "HSE06": 5.37}}, "uniform_reversal": {"by the tetragonal structure": {"motion": "The threefold oxygens go back through their fluorite sites, and the same layers end polar.", "no_band_to_a_reversed_state": "In r²SCAN+rVV10 the reversed state relaxed to a structure nearer to the tetragonal phase. It ended 0.15 Å rms from the pure tetragonal phase, with 0 atoms over 0.7 Å from its sites, and 8% of the way to the antipolar phase.", "barrier_to_the_tetragonal_phase_meV_per_formula_unit": {"r²SCAN+rVV10": 11.6, "HSE06": 15.3}, "r²SCAN+rVV10": {"tetragonal_minimum": "yes", "anions'_mean_travel_against_the_cations_A": 0.202, "effective_charge_of_an_anion_over_that_travel_e": -2.01, "images": {"charge_switched_uC_per_cm2": [0.0, 7.7, 17.4, 26.5, 33.7, 35.5, 36.6], "energy_meV_per_formula_unit": [0.0, 5.8, 11.7, 6.6, -1.1, -8.9, -16.7], "largest_force_left_eV_per_A": 0.04}}, "top": {"r²SCAN+rVV10": {"a_b_c_A": [5.227, 5.114, 5.13], "volume_per_cation_site_A3": 34.29, "by_element": {"Y": {"coordination": 6.8, "bond_A": 2.274, "bader_charge_e": 2.24}, "Zr": {"coordination": 6.5, "bond_A": 2.145, "bader_charge_e": 2.69}, "O": {"coordination": 3.3, "bond_A": 2.158, "bader_charge_e": -1.36}}, "mean_anion_shifts_from_fluorite_A": {"tetragonal_along_a": 0.247, "polar_along_c": 0.103, "antipolar_along_c": 0.075}}, "gap_eV": {"r²SCAN+rVV10": 4.3, "HSE06": 5.43}}}, "with the layers changing roles": {"motion": "The spacer layers turn polar as the polar ones turn into spacers. Halfway is the Pbcn structure, or the tetragonal one where the antipolar shift vanishes.", "no_band_to_a_reversed_state": "In r²SCAN+rVV10 the reversed state relaxed to a structure nearer to the tetragonal phase. It ended 0.15 Å rms from the pure tetragonal phase, with 0 atoms over 0.7 Å from its sites, and 8% of the way to the antipolar phase."}, "across the cation planes": {"motion": "The threefold oxygens go on through a plane of cations, by the Pbcm structure. That moves charge the opposite way to the other two routes.", "barrier_meV_per_formula_unit": {"r²SCAN+rVV10": 159.9, "r²SCAN": 167.0, "PBEsol": 156.9, "HSE06": 183.4}, "polarisation_uC_per_cm2": {"r²SCAN+rVV10": 73.4, "r²SCAN": 73.7, "PBEsol": 73.1}, "steepest_slope_as_a_field_there_and_back_MV_per_cm": {"r²SCAN+rVV10": [17.7, 29.0], "r²SCAN": [18.6, 30.2], "PBEsol": [18.0, 29.0]}, "reversed_state's_energy_meV_per_formula_unit": {"r²SCAN+rVV10": 12.4, "r²SCAN": 11.7, "PBEsol": 10.9}, "r²SCAN+rVV10": {"anions'_mean_travel_against_the_cations_A": 0.826, "effective_charge_of_an_anion_over_that_travel_e": -1.98, "images": {"charge_switched_uC_per_cm2": [0.0, 7.6, 14.0, 24.4, 38.6, 56.8, 76.4, 99.0, 115.4, 124.6, 132.7, 139.5, 146.8], "energy_meV_per_formula_unit": [0.0, 5.8, 20.7, 58.0, 105.9, 143.8, 160.0, 140.0, 113.3, 90.1, 40.3, 17.0, 12.4], "largest_force_left_eV_per_A": 0.07}}, "top": {"r²SCAN+rVV10": {"a_b_c_A": [5.304, 5.044, 5.088], "volume_per_cation_site_A3": 34.03, "by_element": {"Y": {"coordination": 6.0, "bond_A": 2.252, "bader_charge_e": 2.23}, "Zr": {"coordination": 6.1, "bond_A": 2.129, "bader_charge_e": 2.67}, "O": {"coordination": 3.1, "bond_A": 2.128, "bader_charge_e": -1.35}}, "mean_anion_shifts_from_fluorite_A": {"tetragonal_along_a": 0.331, "polar_along_c": 0.625, "antipolar_along_c": 0.62}}, "gap_eV": {"r²SCAN+rVV10": 3.68, "HSE06": 4.76}}}}, "lowest_free_path_found": {"search": "PET-MAD relaxed 2 paths, towards 1 reversed state. The one that was kept, by its r²SCAN+rVV10 top, began as the route across the cation planes, taken by single rows of oxygen. It has 10 high summits in PET-MAD, of which r²SCAN+rVV10 refined 1.", "barrier_meV_per_formula_unit": {"r²SCAN+rVV10": 47.2, "r²SCAN": 48.4, "PBEsol": 45.0, "LDA": 48.5, "HSE06": 51.8}, "r²SCAN+rVV10": {"barrier_eV_per_cell": 1.51, "barrier_over_the_lowest_uniform_one": 0.3, "rows_of_oxygen_at_the_top": {"under a fifth of the way": 0, "on their way": 1, "over four fifths of the way": 7}}, "top": {"r²SCAN+rVV10": {"a_b_c_A": [5.255, 5.089, 5.152], "volume_per_cation_site_A3": 34.44, "by_element": {"Y": {"coordination": 6.2, "bond_A": 2.257, "bader_charge_e": 2.24}, "Zr": {"coordination": 6.5, "bond_A": 2.141, "bader_charge_e": 2.68}, "O": {"coordination": 3.3, "bond_A": 2.149, "bader_charge_e": -1.35}}, "mean_anion_shifts_from_fluorite_A": {"tetragonal_along_a": 0.249, "polar_along_c": 0.903, "antipolar_along_c": 0.91}}, "gap_eV": {"r²SCAN+rVV10": 3.9, "HSE06": 5.01}}}, "r²SCAN+rVV10_structure_at_the_top_across_the_cation_planes": {"cell_A": [[10.608, 0.0, 0.0], [0.0, 10.089, 0.0], [0.0, 0.0, 10.176]], "fractional_positions": {"Y": "0.0055 0.0036 0.9595; 0.9912 0.2376 0.2154; 0.2503 0.0078 0.2251; 0.2509 0.2379 0.9729", "Zr": "0.0160 0.0142 0.4782; 0.9906 0.2370 0.7258; 0.0133 0.5040 0.9727; 0.0092 0.5195 0.4810; 0.9719 0.7213 0.2146; 0.9888 0.7375 0.7361; 0.2374 0.0076 0.7199; 0.2668 0.2433 0.4778; 0.2476 0.5151 0.2228; 0.2375 0.5118 0.7123; 0.2643 0.7365 0.9755; 0.2694 0.7409 0.4707; 0.5095 0.0172 0.9756; 0.5205 0.0109 0.4780; 0.4842 0.2348 0.2382; 0.4834 0.2440 0.7221; 0.5157 0.5121 0.9677; 0.5198 0.5083 0.4769; 0.4823 0.7402 0.2245; 0.4879 0.7393 0.7172; 0.7324 0.0093 0.2255; 0.7343 0.0187 0.7230; 0.7589 0.2335 0.9860; 0.7736 0.2446 0.4642; 0.7240 0.4980 0.2226; 0.7368 0.5242 0.7146; 0.7609 0.7428 0.9816; 0.7656 0.7413 0.4494", "O": "0.1173 0.1153 0.1008; 0.1252 0.1338 0.3568; 0.1251 0.1524 0.5995; 0.1217 0.1432 0.8397; 0.1423 0.3980 0.0924; 0.1792 0.4252 0.5225; 0.0789 0.4101 0.7963; 0.1218 0.6454 0.0979; 0.1182 0.6168 0.3431; 0.1211 0.6554 0.6004; 0.1283 0.6455 0.8500; 0.1905 0.9184 0.4864; 0.0529 0.9215 0.7171; 0.1969 0.9125 0.9596; 0.3817 0.1197 0.0983; 0.3845 0.1035 0.3562; 0.3752 0.1026 0.5956; 0.3773 0.0941 0.8411; 0.2974 0.3292 0.2753; 0.4474 0.3278 0.4824; 0.3089 0.3291 0.7090; 0.4333 0.3416 0.9376; 0.3756 0.5932 0.0974; 0.3806 0.5964 0.3548; 0.3797 0.6048 0.5974; 0.3730 0.6064 0.8463; 0.2887 0.7981 0.2378; 0.4424 0.8286 0.4661; 0.3122 0.8265 0.7099; 0.4392 0.8322 0.9961; 0.6171 0.1499 0.1019; 0.6279 0.1482 0.3497; 0.6296 0.1574 0.5949; 0.6227 0.1522 0.8465; 0.5431 0.4233 0.2286; 0.6987 0.4319 0.4654; 0.5657 0.4301 0.7108; 0.6862 0.4198 0.9929; 0.6201 0.6507 0.1003; 0.6228 0.6503 0.3468; 0.6313 0.6612 0.5941; 0.6235 0.6529 0.8489; 0.5477 0.9259 0.2367; 0.7025 0.9234 0.4751; 0.5601 0.9246 0.7086; 0.6871 0.9262 0.9823; 0.8604 0.0950 0.1025; 0.8745 0.0928 0.3523; 0.8768 0.1074 0.5998; 0.8646 0.1259 0.8441; 0.7952 0.3209 0.2448; 0.9529 0.3348 0.4535; 0.8333 0.3575 0.6969; 0.9280 0.3294 0.0024; 0.8708 0.5828 0.1019; 0.8730 0.5911 0.3417; 0.8768 0.6318 0.5933; 0.8715 0.6032 0.8494; 0.7937 0.8173 0.2163; 0.9559 0.8324 0.4010; 0.8187 0.8434 0.7587; 0.9439 0.8073 0.0152"}}, "notes_on_the_results": {"doubts": ["The cell that is listed as the polar phase is strongly distorted, and lies 29% of the way to the tetragonal phase. The other energies count from it.", "In LDA, the reversed state of the route across the cation planes relaxed to a structure nearer to the tetragonal phase. It ended 0.18 Å rms from the pure tetragonal phase, with 1 atom over 0.7 Å from its sites, and 12% of the way to the polar phase."]}, "run_times": ["tighter r²SCAN+rVV10 relaxations of the phases in our DFT code, 4 runs (94 atoms): 46 to 231 s each on 8 vCPUs (AMD EPYC, Intel Xeon).", "one route's r²SCAN+rVV10 relaxations and elastic bands in our DFT code, with starts and steps from PET-MAD, 3 runs (94 atoms): 993 to 1,806 s each on 8 vCPUs (AMD EPYC, Intel Xeon).", "a search for paths with PET-MAD, and its r²SCAN+rVV10 saddles in our DFT code, 2 runs (94 atoms): 698 to 1,010 s each on 16 vCPUs (AMD EPYC, Intel Xeon).", "r²SCAN+rVV10 single points in our DFT code, with a search for lower electronic states and Bader charges (94 atoms): 530 s on 16 vCPUs (AMD EPYC).", "the phases, bands and saddle relaxed again in r²SCAN, in our DFT code, with steps from PET-MAD (94 atoms): 766 s on 8 vCPUs (Intel Xeon).", "tighter r²SCAN relaxations of the phases in our DFT code (94 atoms): 625 s on 8 vCPUs (Intel Xeon).", "r²SCAN single points in our DFT code, with a search for lower electronic states (94 atoms): 314 s on 16 vCPUs (AMD EPYC).", "the phases, bands and saddle relaxed again in PBEsol, in our DFT code, with steps from PET-MAD (94 atoms): 1,260 s on 8 vCPUs (AMD EPYC).", "tighter PBEsol relaxations of the phases in our DFT code (94 atoms): 733 s on 8 vCPUs (Intel Xeon).", "PBEsol single points in our DFT code, with a search for lower electronic states (94 atoms): 66 s on 16 vCPUs (Intel Xeon).", "the phases, bands and saddle relaxed again in LDA, in our DFT code, with steps from PET-MAD (94 atoms): 583 s on 8 vCPUs (Intel Xeon).", "tighter LDA relaxations of the phases in our DFT code (94 atoms): 168 s on 8 vCPUs (Intel Xeon).", "LDA single points in our DFT code, with a search for lower electronic states (94 atoms): 53 s on 16 vCPUs (AMD EPYC).", "HSE06 single points in our DFT code, with a search for lower electronic states (94 atoms): 2,182 s on 16 vCPUs (AMD EPYC).", "r²SCAN+rVV10 single points in our DFT code, with a search for lower electronic states and Berry phases (94 atoms): 703 s on 16 vCPUs (AMD EPYC 9755).", "r²SCAN single points in our DFT code, with a search for lower electronic states and Berry phases (94 atoms): 273 s on 16 vCPUs (AMD EPYC).", "PBEsol single points in our DFT code, with a search for lower electronic states and Berry phases (94 atoms): 109 s on 16 vCPUs (AMD EPYC)."]}